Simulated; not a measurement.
{"film": "amorphous In–Sn–Zn oxide (In:Sn:Zn = 3:1:2)", "defect": "one added H", "series": "Added H atoms in amorphous In–Sn–Zn oxide (In:Sn:Zn = 3:1:2), from site to site", "method": "Plane-wave PAW DFT in our DFT code, at the one k-point (¼, ¼, ¼) and at the film's own fixed lattice. r²SCAN found the structures, with the middle of a smooth cutoff at 330 eV in the searches and then at 540 eV. HSE06, DD-PBE0 and HISS are single points at those structures, at 510 eV. DD-PBE0 has 1/ε∞ = 0.251 of exact exchange, by the film's calculated ε∞, and HISS is a double range-separated hybrid. An even number of electrons was relaxed without spin, and then tested for a lower magnetic state in r²SCAN, but in the hybrids only at saddles with a narrow gap. \"HSE06, relaxed\" is no single point, but has each structure converged again in HSE06. At each charge DFT relaxed starting structures about the site, and for a full shell that stayed there a learned potential proposed more. The lowest form at the site was taken, which needn't be the lowest in the cell. Where hops were searched, it then settled, step by step, into any lower minimum that it reaches with its electrons kept, either over less than 0.2 eV or, if that minimum is no hop away, by a way no higher than its lowest hop. Values are for the settled form unless they say otherwise. H was searched throughout one sphere, of radius 3.5 Å about an O, so its forms lie at different places. At +1 it's a hydroxyl. At −1 it was searched as H⁻ on metal, and separately as a hydroxyl beside two electrons that metals trap within 4.2 Å of the H, and a level takes the lower of those in each method unless it says otherwise. That second search mostly began by drawing two metals together as the O between them made way, or by making room for a lone pair on any Sn, Sb or Ge. It had no learned potential, hops or settling, so how fast its form arises is unknown, and charge 0 wasn't started from it. A hop moves an O or H by over 1.5 Å to another site, or changes what an H is bonded to. It keeps any trapped electrons at every minimum and saddle on its way, and in r²SCAN has a barrier back of at least 0.15 eV. Its barrier is r²SCAN's highest saddle over the start, with no zero-point energy or correction for images. Where it has several, those within 0.1 eV of that one were tested too, and some lower ones, as where its prefactor is large. Its rate adds the waiting time over any of them that lengthens the wait by a quarter or more in some method. An untested one may still be the slowest. A rate is along that one way, and counts no time in any minimum but the start. A hop's end may fall further. A single hop may be undone, so these aren't the activation energies of diffusion. Climbing-image nudged elastic bands (NEBs) ran towards the likeliest neighbouring minima. A saddle was sought at each hump, and any that converged was relaxed down both sides, until saddles, or NEBs with no hump, joined the two ends, or a few rounds had run. The lowest hops found are given, with each sort of end in turn. Rates are from harmonic transition-state theory with quantum modes and no thermal expansion, times Skodje and Truhlar's tunnelling factor for a parabolic barrier. A prefactor is one saddle's rate divided by exp(−barrier/kT), so it includes the zero-point energy, which the barrier leaves out. Every method's rate has r²SCAN's prefactor, in which any other mode within 15 cm⁻¹ of zero counts as 15. The modes are the whole cell's, at the lower cutoff. Structures and charges are r²SCAN's. A metal counts as bonded to O and to H within 2.65 and 2.45 Å for In, 2.6 and 2.35 Å for Sn and 2.5 and 2.25 Å for Zn. A bond to O is broken or made if it passes that by 0.15 Å on both sides. Coordinates are in Å from the O, the vacant site, the H or the middle of two H.", "film's_making": "The film is modelled by 6 cubic and periodic cells of 145 atoms, with no surface and no hydrogen of their own. They're fully oxidised (In at +3, Sn at +4, Zn at +2), so no cation dopes them, and they have no carriers. A learned potential cooled each from a melt, at 30 K/ps from 1,900 to 700 K, at no pressure. Its cations began mixed at random, and cells so small can't show whether they would separate. r²SCAN relaxed the cells to zero pressure, though a cube keeps a shear stress, mostly of 1 to 2 GPa, and aged them: it put a vacancy (neutral, and +2) or a proton at each O, or a hydride beside each metal atom, relaxed, undid that and relaxed again, and kept forms that were over 0.04 eV lower with no O–O or metal–metal bond. A wider search can still find lower ones. A sputtered or ALD film isn't made so, and its structure may differ.", "known_errors": "A random sample of defects was repeated, across some tens of amorphous oxides of In or Sn with various other cations. At the same structures, 55 r²SCAN barriers differed in VASP by 0.04 eV (root mean square; 5% of their mean). Against the RPA at the same structures, 227 barriers differed by 14% of their mean in r²SCAN, 8% in HSE06, 7% in DD-PBE0 and 18% in HISS (root mean squares). On average r²SCAN's were 7% lower, and HISS's 7% higher. The following tests are of the same methods in amorphous In–Ga–Zn oxides, and not in this film. At 34 sites r²SCAN's search was repeated with twice the effort and another seed. Of their 50 lowest barriers, 37 stayed within 0.05 eV. The rest moved by a median of 24%, and three several-fold, mostly as the defect began in another form. At the full cutoff and with opposite finite differences, 12 hops' r²SCAN prefactors moved by 0.08 of a decade (root mean square; 20%), but the harmonic approximation itself wasn't tested. Converged again in cells eight times as large, in r²SCAN at the lower cutoff, 61 barriers moved by 0.10 eV (root mean square; 12% of their mean), and most where the defect rearranges the film widely. Nine more had saddles whose filled level lay over r²SCAN's conduction edge or within 0.3 eV of it, and at least four of those ionised. Even with their electrons kept at the defect, the nine fell by 25% on average (17% in HSE06 at those structures), and two by over 75%. ", "lab_check": "Nothing that this method gives for defects in this film has been checked against measurements. Against six measured amorphous oxides with Sn or Mg, HSE06's gaps were on average 31% too narrow, and HISS's and DD-PBE0's 12 and 15% off (root mean squares). What follows is of the same method in oxides of In, Ga and Zn alone. We found no measurement of single hops in a film, or of H⁻'s, so only H⁺'s long-range diffusion was tested. For H⁺ in crystalline In₂O₃, HSE06's diffusivity at 450 °C was 6 times the measured one, within our bar of 30 times, but its activation energy was 44% (0.21 eV) too high, which misses our bar of 25%. In amorphous InGaZnO₄, HSE06's diffusivity (a geometric mean of eight cells) was off from four measured ones by a factor of 12 (from the logarithms' root mean square), within the bar of 30, being about 12 times too low at 100 °C and 19 times too high at 400. Its activation energy was 54% (0.44 eV) over the slope through those four, which misses the bar of 25%, and the other methods' were 46 to 68% over. The search was widened after the first comparison, in which HSE06 had a factor of 14 and 61%. The four are from one study, by way of a later paper's figure, of films rich in H whose ratio we took to be 1:1:1, and don't lie on one line: deuterium's slope up to 200 °C is 0.89 eV, and H's from 300 °C is 1.29. In crystalline ZnO, where we set no bar as measured slopes disagree, HSE06's diffusivity at 300 °C was about 85 times two measured ones, which traps may lower. Models of films' anneals and transistors' drift that were built on like calculations have missed their tests against measurements.", "cell": {"atoms": "In30 Sn10 Zn20 O85", "side_Å": 12.26, "film's_density_g/cm³": 6.55}, "site": "cell 1, site 113, an O that was chosen at random, apart from its cell's others", "charges": [{"charge": "+1", "start": {"hydrogen_is": "a hydroxyl", "hydrogen": [{"nearest_O_Å": 0.978, "next_O_Å": 1.87, "between_those_O_Å": 2.8, "nearest_O's_metals": "Zn at 1.95 Å (4 O), In at 2.11 Å (6 O), Sn at 2.60 Å (6 O)", "Bader_charge_e": 0.61}]}, "search": "17 relaxations at neighbouring places, 27 NEBs and 28 saddles, after pooling with another search in this cell", "hops": [{"hop": "the proton moves to another O", "saddles_on_the_way": 1, "H_moves_Å": [1.42], "film's_change": {"furthest_move": "Sn by 0.28 Å"}, "saddle": {"its_unstable_mode_moves_most": "H", "hydrogen": [{"nearest_O_Å": 1.131, "next_O_Å": 1.36, "between_those_O_Å": 2.48, "nearest_O's_metals": "Zn at 2.01 Å (4 O), In at 2.11 Å (6 O), Sn at 2.32 Å (6 O)", "Bader_charge_e": 0.62}], "atoms_within_3.5_Å_of_the_moving_H_xyz": "H 0.00 0.00 0.00; O 0.35 1.00 0.40; O -0.47 -1.27 -0.18; Zn -1.60 1.19 0.85; O -0.67 0.42 -2.25; In 2.35 0.54 0.92; Zn 0.66 -2.40 0.93; Sn -0.54 -1.54 -2.45; O -2.97 0.34 -0.12; O 2.50 -1.60 0.64; In -2.48 -1.83 0.08; O -1.52 0.52 2.68; O 1.10 -2.51 -1.88; O 3.11 0.33 -1.21; Sn 0.49 3.31 0.47; Zn -2.64 0.61 -2.03; O 0.17 -2.04 2.81", "imaginary_wavenumber_cm⁻¹": 545}, "end": {"hydrogen_is": "a hydroxyl", "hydrogen": [{"nearest_O_Å": 1.023, "next_O_Å": 1.59, "between_those_O_Å": 2.59, "nearest_O's_metals": "Zn at 2.00 Å (4 O), In at 2.14 Å (6 O), Sn at 2.22 Å (6 O)"}]}, "end_over_the_start_eV": {"r²SCAN": 0.22, "HSE06": 0.25, "DD-PBE0": 0.25, "HISS": 0.3, "HSE06, relaxed": 0.24}, "barrier_eV": {"HSE06": 0.56, "DD-PBE0": 0.57, "HISS": 0.65, "HSE06, relaxed": 0.56}, "barrier's_range_across_methods": {"eV": 0.14, "percent_of_their_mean": 25}, "zero-point_change_eV": -0.13, "rates": {"100 °C": {"prefactor_THz": 180.0, "log10_of_the_rate_per_second": {"r²SCAN": 7.4, "HSE06": 6.6, "DD-PBE0": 6.6, "HISS": 5.5, "HSE06, relaxed": 6.7}, "range_in_decades": 1.9, "H's_rate_over_D's": 3.4}, "250 °C": {"prefactor_THz": 63.0, "log10_of_the_rate_per_second": {"r²SCAN": 8.9, "HSE06": 8.4, "DD-PBE0": 8.3, "HISS": 7.6, "HSE06, relaxed": 8.4}, "range_in_decades": 1.4, "H's_rate_over_D's": 2.5}, "400 °C": {"prefactor_THz": 35.0, "log10_of_the_rate_per_second": {"r²SCAN": 9.8, "HSE06": 9.3, "DD-PBE0": 9.3, "HISS": 8.7, "HSE06, relaxed": 9.3}, "range_in_decades": 1.1, "H's_rate_over_D's": 2.0}}}, {"hop": "the proton moves to another O", "saddles_on_the_way": 2, "H_moves_Å": [1.49], "film's_change": {"furthest_move": "Zn by 1.06 Å", "move_over_0.5_Å": "1 Zn", "bonds_broken": "1 Zn–O", "bonds_made": "2 Zn–O"}, "saddle": {"its_unstable_mode_moves_most": "H", "hydrogen": [{"nearest_O_Å": 1.196, "next_O_Å": 1.28, "between_those_O_Å": 2.36, "nearest_O's_metals": "Sn at 2.05 Å (6 O), In at 2.14 Å (6 O), Zn at 2.20 Å (5 O)", "Bader_charge_e": 0.61}], "atoms_within_3.5_Å_of_the_moving_H_xyz": "H 0.00 0.00 0.00; O -0.12 0.51 -1.07; O -0.14 -1.08 0.67; Sn -0.19 -1.46 -1.61; O 0.88 1.53 1.47; Zn -1.03 1.36 1.72; Zn -2.30 0.78 -1.10; O -2.52 0.57 0.83; O -2.19 -1.32 -1.21; In -2.16 -1.61 1.00; O 1.52 -2.32 -1.03; Zn 1.00 -2.18 1.82; In 0.14 2.37 -2.11; In 2.69 0.64 1.84", "imaginary_wavenumber_cm⁻¹": 1188}, "end": {"hydrogen_is": "a hydroxyl", "hydrogen": [{"nearest_O_Å": 1.001, "next_O_Å": 1.69, "between_those_O_Å": 2.67, "nearest_O's_metals": "Sn at 2.08 Å (6 O), In at 2.13 Å (6 O), Zn at 2.40 Å (5 O)"}]}, "end_over_the_start_eV": {"r²SCAN": 0.08, "HSE06": 0.09, "DD-PBE0": 0.09, "HISS": 0.17, "HSE06, relaxed": 0.08}, "barrier's_range_across_methods": {"eV": 0.18, "percent_of_their_mean": 26}, "zero-point_change_eV": -0.14, "rates": {"100 °C": {"prefactor_THz": 4300.0, "log10_of_the_rate_per_second": {"r²SCAN": 7.0, "HSE06": 6.6, "DD-PBE0": 6.5, "HISS": 4.6, "HSE06, relaxed": 6.6}, "range_in_decades": 2.5, "H's_rate_over_D's": 6.3}, "250 °C": {"prefactor_THz": 860.0, "log10_of_the_rate_per_second": {"r²SCAN": 8.8, "HSE06": 8.5, "DD-PBE0": 8.4, "HISS": 7.0, "HSE06, relaxed": 8.5}, "range_in_decades": 1.8, "H's_rate_over_D's": 3.3}, "400 °C": {"prefactor_THz": 410.0, "log10_of_the_rate_per_second": {"r²SCAN": 9.8, "HSE06": 9.6, "DD-PBE0": 9.5, "HISS": 8.5, "HSE06, relaxed": 9.6}, "range_in_decades": 1.4, "H's_rate_over_D's": 2.5}}}, {"hop": "the proton moves to another O", "saddles_on_the_way": 2, "H_moves_Å": [2.54], "film's_change": {"furthest_move": "Zn by 1.24 Å", "move_over_0.5_Å": "1 Zn and 1 In", "bonds_broken": "1 In–O and 1 Zn–O", "bonds_made": "1 In–O and 2 Zn–O"}, "saddle": {"its_unstable_mode_moves_most": "H", "hydrogen": [{"nearest_O_Å": 1.132, "next_O_Å": 1.29, "between_those_O_Å": 2.37, "nearest_O's_metals": "Zn at 1.96 Å (4 O), Sn at 2.13 Å (6 O), In at 2.13 Å (5 O)", "Bader_charge_e": 0.61}], "imaginary_wavenumber_cm⁻¹": 538}, "end": {"hydrogen_is": "a hydroxyl", "hydrogen": [{"nearest_O_Å": 0.981, "next_O_Å": 2.04, "between_those_O_Å": 2.94, "nearest_O's_metals": "Zn at 2.02 Å (4 O), Sn at 2.19 Å (6 O), In at 2.22 Å (5 O)", "Bader_charge_e": 0.6}]}, "end_over_the_start_eV": {"r²SCAN": 0.74, "HSE06": 0.78, "DD-PBE0": 0.78, "HISS": 0.87, "HSE06, relaxed": 0.78}, "barrier_eV": {"HSE06": 1.04, "DD-PBE0": 1.05, "HISS": 1.17, "HSE06, relaxed": 1.04}, "barrier's_range_across_methods": {"eV": 0.13, "percent_of_their_mean": 12}, "zero-point_change_eV": -0.13, "rates": {"100 °C": {"prefactor_THz": 3700.0, "log10_of_the_rate_per_second": {"r²SCAN": 1.4, "HSE06": 1.5, "DD-PBE0": 1.4, "HISS": -0.3, "HSE06, relaxed": 1.5}, "range_in_decades": 1.8, "H's_rate_over_D's": 3.3}, "250 °C": {"prefactor_THz": 1400.0, "log10_of_the_rate_per_second": {"r²SCAN": 5.0, "HSE06": 5.1, "DD-PBE0": 5.0, "HISS": 3.8, "HSE06, relaxed": 5.1}, "range_in_decades": 1.3, "H's_rate_over_D's": 2.4}, "400 °C": {"prefactor_THz": 810.0, "log10_of_the_rate_per_second": {"r²SCAN": 7.0, "HSE06": 7.1, "DD-PBE0": 7.0, "HISS": 6.1, "HSE06, relaxed": 7.1}, "range_in_decades": 1.0, "H's_rate_over_D's": 2.0}}}, {"hop": "the proton moves to another O", "saddles_on_the_way": 1, "H_moves_Å": [3.52], "film's_change": {"furthest_move": "Zn by 0.96 Å", "move_over_0.5_Å": "1 Zn", "bonds_broken": "1 In–O and 1 Zn–O", "bonds_made": "1 In–O and 1 Zn–O"}, "saddle": {"its_unstable_mode_moves_most": "H", "hydrogen": [{"nearest_O_Å": 1.114, "next_O_Å": 1.35, "between_those_O_Å": 2.47, "nearest_O's_metals": "Sn at 2.07 Å (6 O), Sn at 2.13 Å (6 O)", "Bader_charge_e": 0.59}], "atoms_within_3.5_Å_of_the_moving_H_xyz": "H 0.00 0.00 0.00; O -0.87 -0.06 0.70; O 1.02 0.07 -0.89; In -0.64 -0.56 -1.93; Sn 0.55 0.04 2.20; O 0.58 2.03 1.10; Zn 0.81 2.05 -0.96; O -0.92 1.75 -1.78; O 2.29 -0.65 1.45; Zn 2.63 -0.87 -0.49; Sn -2.81 -0.92 0.54; O 0.02 -2.54 -1.64; O -2.54 -1.19 -1.47; O -1.70 -2.58 0.80", "imaginary_wavenumber_cm⁻¹": 489}, "end": {"hydrogen_is": "a hydroxyl", "hydrogen": [{"nearest_O_Å": 0.974, "next_O_Å": 2.06, "between_those_O_Å": 2.59, "nearest_O's_metals": "Sn at 2.17 Å (6 O), Sn at 2.21 Å (6 O), In at 2.30 Å (6 O)", "Bader_charge_e": 0.6}]}, "end_over_the_start_eV": {"r²SCAN": 0.69, "HSE06": 0.71, "DD-PBE0": 0.71, "HISS": 0.77, "HSE06, relaxed": 0.71}, "barrier_eV": {"HSE06": 1.55, "DD-PBE0": 1.56, "HISS": 1.65, "HSE06, relaxed": 1.55}, "barrier's_range_across_methods": {"eV": 0.11, "percent_of_their_mean": 7}, "zero-point_change_eV": -0.09, "rates": {"100 °C": {"prefactor_THz": 300.0, "log10_of_the_rate_per_second": {"r²SCAN": -7.2, "HSE06": -6.5, "DD-PBE0": -6.6, "HISS": -7.9, "HSE06, relaxed": -6.4}, "range_in_decades": 1.4, "H's_rate_over_D's": 2.9}, "250 °C": {"prefactor_THz": 140.0, "log10_of_the_rate_per_second": {"r²SCAN": -1.3, "HSE06": -0.8, "DD-PBE0": -0.9, "HISS": -1.8, "HSE06, relaxed": -0.8}, "range_in_decades": 1.0, "H's_rate_over_D's": 2.2}, "400 °C": {"prefactor_THz": 87.0, "log10_of_the_rate_per_second": {"r²SCAN": 1.9, "HSE06": 2.3, "DD-PBE0": 2.2, "HISS": 1.6, "HSE06, relaxed": 2.4}, "range_in_decades": 0.8, "H's_rate_over_D's": 1.9}}}]}, {"charge": "−1", "start": {"hydrogen_is": "H on metal", "hydrogen": [{"nearest_O_Å": 2.623, "its_metals": "In at 1.81 Å (5 O)", "Bader_charge_e": -0.44}]}, "search": "22 relaxations at neighbouring places, 14 NEBs and 16 saddles", "ionising": "It can give electrons to the conduction band, as it becomes a hydroxyl. In r²SCAN the lowest such way found has its top 0.51 eV over the start. That is only an upper bound, and has no rate, since the band lies well over its true edge at this k-point.", "hops": [{"hop": "H moves among the metals", "saddles_on_the_way": 1, "H_moves_Å": [2.07], "film's_change": {"furthest_move": "O by 1.30 Å", "move_over_0.5_Å": "4 O and 1 In", "bonds_broken": "4 In–O and 1 Zn–O", "bonds_made": "2 In–O"}, "saddle": {"its_unstable_mode_moves_most": "H", "hydrogen": [{"nearest_O_Å": 2.152, "its_metals": "In at 1.75 Å (4 O)", "Bader_charge_e": -0.38}], "atoms_within_3.5_Å_of_the_moving_H_xyz": "H 0.00 0.00 0.00; In 0.60 -1.37 -0.90; O -1.36 1.01 1.33; O 0.74 1.09 -2.07; In -2.45 -0.31 -0.26; O 0.62 -1.51 2.00; Zn -0.99 -0.63 2.33; O -1.56 -1.85 -1.28; In -0.83 2.24 -1.57; O 2.67 -0.79 -1.08; In 0.16 2.37 1.84; In 2.57 1.40 -1.10; O -2.71 1.75 -0.80; O 1.92 2.71 0.53; O -2.75 -1.43 1.49; O 0.79 -3.39 -0.26", "imaginary_wavenumber_cm⁻¹": 126}, "end": {"hydrogen_is": "H on metal", "hydrogen": [{"nearest_O_Å": 2.324, "its_metals": "In at 1.83 Å (5 O), In at 1.99 Å (5 O), In at 2.37 Å (5 O)", "Bader_charge_e": -0.44}]}, "end_over_the_start_eV": {"r²SCAN": 0.15, "HSE06": 0.19, "DD-PBE0": 0.19, "HISS": 0.21, "HSE06, relaxed": 0.17}, "barrier_eV": {"HSE06": 0.36, "DD-PBE0": 0.36, "HISS": 0.37, "HSE06, relaxed": 0.35}, "barrier's_range_across_methods": {"eV": 0.03, "percent_of_their_mean": 9}, "zero-point_change_eV": -0.01, "rates": {"100 °C": {"prefactor_THz": 38.0, "log10_of_the_rate_per_second": {"r²SCAN": 8.4, "HSE06": 8.7, "DD-PBE0": 8.7, "HISS": 8.6, "HSE06, relaxed": 8.9}, "range_in_decades": 0.5, "H's_rate_over_D's": 1.0}, "250 °C": {"prefactor_THz": 42.0, "log10_of_the_rate_per_second": {"r²SCAN": 9.9, "HSE06": 10.1, "DD-PBE0": 10.1, "HISS": 10.1, "HSE06, relaxed": 10.3}, "range_in_decades": 0.3, "H's_rate_over_D's": 1.0}, "400 °C": {"prefactor_THz": 44.0, "log10_of_the_rate_per_second": {"r²SCAN": 10.8, "HSE06": 10.9, "DD-PBE0": 10.9, "HISS": 10.9, "HSE06, relaxed": 11.0}, "range_in_decades": 0.3, "H's_rate_over_D's": 1.0}}}, {"hop": "H moves among the metals", "saddles_on_the_way": 1, "H_moves_Å": [4.05], "film's_change": {"furthest_move": "O by 1.41 Å", "move_over_0.5_Å": "6 O and 1 Zn", "bonds_broken": "1 In–O and 1 Zn–O", "bonds_made": "2 Zn–O"}, "saddle": {"its_unstable_mode_moves_most": "H", "hydrogen": [{"nearest_O_Å": 2.344, "its_metals": "In at 2.06 Å (5 O), In at 2.09 Å (5 O)", "Bader_charge_e": -0.47}], "atoms_within_3.5_Å_of_the_moving_H_xyz": "H 0.00 0.00 0.00; In 1.68 0.50 -1.07; In -1.32 1.55 -0.47; O -0.16 1.01 -2.11; O -1.84 0.63 1.39; Zn 0.05 1.30 2.15; O 2.03 -1.47 -0.28; In -1.88 -1.44 1.01; O 1.79 0.66 1.74; Zn 0.46 -2.54 -0.34; Zn 1.67 -1.25 1.77; O -0.06 -2.24 1.70; O -0.11 2.86 1.00; O -1.44 -2.70 -0.70", "imaginary_wavenumber_cm⁻¹": 163}, "end": {"hydrogen_is": "H on metal", "hydrogen": [{"nearest_O_Å": 2.302, "its_metals": "Zn at 1.84 Å (4 O), In at 1.91 Å (5 O)", "Bader_charge_e": -0.43}]}, "end_over_the_start_eV": {"r²SCAN": 0.22, "HSE06": 0.27, "DD-PBE0": 0.27, "HISS": 0.34}, "barrier_eV": {"HSE06": 0.83, "DD-PBE0": 0.83, "HISS": 0.93}, "barrier's_range_across_methods": {"eV": 0.18, "percent_of_their_mean": 22}, "zero-point_change_eV": -0.04, "rates": {"100 °C": {"prefactor_THz": 64.0, "log10_of_the_rate_per_second": {"r²SCAN": 3.6, "HSE06": 2.6, "DD-PBE0": 2.6, "HISS": 1.2, "HSE06, relaxed": 2.7}, "range_in_decades": 2.4, "H's_rate_over_D's": 1.3}, "250 °C": {"prefactor_THz": 55.0, "log10_of_the_rate_per_second": {"r²SCAN": 6.5, "HSE06": 5.8, "DD-PBE0": 5.7, "HISS": 4.7, "HSE06, relaxed": 5.8}, "range_in_decades": 1.7, "H's_rate_over_D's": 1.2}, "400 °C": {"prefactor_THz": 51.0, "log10_of_the_rate_per_second": {"r²SCAN": 8.1, "HSE06": 7.5, "DD-PBE0": 7.5, "HISS": 6.7, "HSE06, relaxed": 7.6}, "range_in_decades": 1.4, "H's_rate_over_D's": 1.2}}, "notes": ["At the end, relaxing in HSE06 led to another structure, with a move of 1.6 Å, so that has no value."]}]}], "note_on_the_runs": "A run of rough relaxations has up to four, with the time of all and the steps of the longest.", "run_times": ["rough r²SCAN relaxations of a search, in our DFT code, 11 runs (146 atoms): 128 to 1,043 s each on 4 vCPUs (AMD EPYC, Intel Xeon).", "rough r²SCAN bands, with their saddles and descents, in our DFT code, 41 runs (146 atoms): 241 to 4,890 s each on 4 vCPUs (AMD EPYC, Intel Xeon).", "r²SCAN saddle search and single point, in our DFT code, 8 runs (146 atoms): 155 to 420 s each on 8 vCPUs (AMD EPYC, AMD EPYC 9755, Intel Xeon).", "a rough r²SCAN saddle and its descents, in our DFT code (146 atoms): 195 s on 4 vCPUs (AMD EPYC).", "single points in HSE06, DD-PBE0, HISS, with the search for lower states, in our DFT code, 5 runs (146 atoms): 35 to 39 s each on one H100.", "HSE06 saddle search and single point, in our DFT code, 2 runs (146 atoms): 24 to 39 s each on one H100.", "r²SCAN relaxation and single point, in our DFT code, 6 runs (146 atoms): 136 to 367 s each on 8 vCPUs (AMD EPYC, Intel Xeon).", "HSE06 relaxation and single point, in our DFT code, 3 runs (146 atoms): 20 to 21 s each on one H100.", "the whole cell's rough r²SCAN force constants, by finite differences, in our DFT code, 8 runs (146 atoms): 131 to 234 s each on one H100.", "single points in HSE06, DD-PBE0, HISS, with the search for lower states, in our DFT code, 7 runs (146 atoms): 580 to 1,393 s each on 16 vCPUs (AMD EPYC, Intel Xeon).", "HSE06 saddle search and single point, in our DFT code, 4 runs (146 atoms): 550 to 1,750 s each on 16 vCPUs (AMD EPYC, Intel Xeon).", "HSE06 relaxation and single point, in our DFT code, 3 runs (146 atoms): 281 to 457 s each on 16 vCPUs (AMD EPYC)."]}